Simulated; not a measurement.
{"formula": "CeHf2MoO8", "space_group": "Cmmm", "property": "orbital make-up of the electronic states", "method": {"name": "r²SCAN+U (U = 1 eV on Ce and 2.7 eV on Mo), with Löwdin's projections of the states", "program": "dft", "known_error": "We haven't tested it with a U on an f shell, and without a U another choice of orbitals often changes a share by 10 to 60% of itself, and typically moves a centre by 0.1 eV, or by 0.3 for an early metal's d and 0.7 for a metal's p."}, "notes": ["The DFT code projects the states on free atoms' orbitals, made orthogonal by Löwdin's method, and our own script averages over energy, so counts and shares are approximate.", "A shell's centre is the mean energy of the middle 80% of its filled states, over all its element's atoms, and its marks are the means around their 10% and 90% points. Its count includes its share of the bonds, so a formally empty shell has one too.", "What a shell has below the lowest energy that is counted, as in the 2s bands of N, O and F, is left out, so its count can be short.", "Energies are from the valence-band top, and states are counted down to −12 eV. A shell may have gaps between its marks, so its centre is a mean and needn't be a level. Weight in a distant band can pull a mark far out, and the centre too.", "The U lowers the filled states of the shell that it acts on and raises the empty ones, so these figures depend on its size.", "The shares of the highest filled and the lowest empty state are means over any states that are degenerate with them. Those within 0.3 eV can differ, since a flatter band nearby can outweigh that state.", "The rest of the states lies in shells that aren't named, such as most elements' outer s, or in no orbital, as between the atoms. Most metals' empty p shells aren't projected on, so their neighbours' counts and shares take in part of that weight.", "The d shell of Ce is wide enough to take in part of the neighbours' states, so its weight in the filled states can be too high.", "These states are calculated without spin–orbit coupling, which would split Ce 4f and Hf 5d.", "The remaining notes are on the crystal's structure and ground state.", "The gap in r²SCAN+U may be too narrow, but a U on Mo or W can also open a gap in a crystal that is really a metal.", "r²SCAN+U can choose the wrong magnetic order, or give one to a crystal that really has none."], "caution": "The crystal's structure or ground state is in some doubt; see the notes after the results.", "values": {"filled_shells": {"Ce 5d": {"electrons_per_atom": 1.4, "centre_eV": -4.3, "lower_mark_eV": -5.7, "upper_mark_eV": -2.5}, "Ce 4f": {"electrons_per_atom": 0.9, "centre_eV": -2.4, "lower_mark_eV": -4.2, "upper_mark_eV": -0.4}, "Hf 5d": {"electrons_per_atom": 1.6, "centre_eV": -4.38, "lower_mark_eV": -5.6, "upper_mark_eV": -2.5}, "Mo 4d": {"electrons_per_atom": 3.6, "centre_eV": -3.58, "lower_mark_eV": -5.8, "upper_mark_eV": -0.1}, "O 2p": {"electrons_per_atom": 4.9, "centre_eV": -3.44, "lower_mark_eV": -5.4, "upper_mark_eV": -1.9}}, "shares_within_0.3_eV_of_the_valence_band_top_percent": {"Mo 4d": 48, "O 2p": 37, "Ce 4f": 7, "Hf 5d": 4, "Ce 5d": 1, "the rest": 3}, "shares_within_0.3_eV_of_the_conduction_band_bottom_percent": {"Ce 4f": 93, "Mo 4d": 4, "O 2p": 2, "Hf 5d": 1}, "shares_of_the_highest_filled_state_percent": {"Mo 4d": 50, "O 2p": 41, "Hf 5d": 5, "Ce 5d": 2, "Ce 4f": 1, "the rest": 2}, "shares_of_the_lowest_empty_state_percent": {"Ce 4f": 99}}, "structure": {"cell": {"a": 6.911, "b": 6.924, "c": 6.557}, "sites": [["Ce", "2a", 0, 0, 0], ["Hf", "4l", 0, 0.5, 0.2564], ["Mo", "2d", 0, 0, 0.5], ["O", "4i", 0, 0.3188, 0], ["O", "4j", 0, 0.2975, 0.5], ["O", "8o", 0.2014, 0, 0.272]], "relaxed_in": "r²SCAN+U (U = 1 eV on Ce and 2.7 eV on Mo)", "starting_structure": "a calculated one from the Alexandria database"}, "ground_state": {"method": "r²SCAN+U", "program": "dft", "energy_above_hull_meV_per_atom": 114, "magnetic_order": "antiferromagnetic"}, "notes_on_the_results": {"notes": ["The remaining notes are on the crystal's structure and ground state.", "The electrons with a U may settle in several states, and this is the lowest that a search found in this cell."]}, "run_times": {"this_property": ["r²SCAN+U single point with density of states (24 atoms, 60 k-points, 648-point k-mesh for the density of states, spin-polarised): 1.8 min on 16 vCPUs (Intel Xeon)."]}}